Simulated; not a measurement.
{"formula": "SmCuPb", "space_group": "P6_3mc", "property": "Bader charges", "method": {"name": "r²SCAN, with Bader's analysis of the density", "program": "our DFT code", "known_error": "In our tests on ten compounds of lanthanides with 4f in the core, our DFT code's charge on the lanthanide was 0.03 to 0.08 e higher than VASP's, and no other element's differed by more."}, "notes": ["A Bader charge is not an oxidation state: in a salt it's usually smaller, and in an alloy it also counts how the atoms share the space.", "Our own script averages the atoms' charges, and gives any maximum of the density on a bond between two like atoms of a non-metal or metalloid to those atoms.", "Electrons between the atoms, as in an electride, count as an atom's unless the density has a maximum there.", "The values leave out spin–orbit coupling.", "The remaining notes are on the crystal's structure and ground state.", "A real form can lie above another if it is made at high pressure or temperature. DFT can also misrank two forms, as r²SCAN puts rutile above anatase, and hcp Co above bcc.", "Sm is calculated as trivalent, with its 4f electrons held in the core, so their moment and levels are left out. Its PAW file is pslibrary's, regenerated with an added f projector that was set by agreement with VASP.", "The ground state's values with spin–orbit coupling are our DFT code's without it, plus the changes that VASP finds in r²SCAN, since our DFT code can't add it with our PAW files that hold 4f electrons in the core."], "values": {"mean_charges_e": {"Sm": 1.47, "Cu": -0.5, "Pb": -0.97}, "mean_basin_volumes_Å3": {"Sm": 20.0, "Cu": 18.8, "Pb": 31.1}}, "structure": {"cell": {"a": 4.624, "c": 7.539}, "sites": [["Sm", "2a", 0, 0, 0], ["Cu", "2b", "1/3", "2/3", 0.1762], ["Pb", "2b", "1/3", "2/3", 0.7695]], "relaxed_in": "r²SCAN", "starting_structure": "a calculated one from the Materials Project"}, "ground_state": {"method": "r²SCAN", "program": "our DFT code", "energy_above_hull_meV_per_atom": 26, "magnetic_order_without_4f_moments": "none"}, "notes_on_the_results": {"notes": ["The remaining notes are on the crystal's structure and ground state.", "The crystal lies 26 meV per atom above another structure of this formula, one from OQMD in space group F-43m."]}, "run_times": {"this_property": ["Our DFT code, r²SCAN single point with Bader charges (6 atoms, 847 k-points): 19 s on 4 vCPUs (AMD EPYC)."]}}